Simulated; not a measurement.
{"formula": "KBe2(BO3)F2", "space_group": "R32", "property": "relaxed structure and formation energy", "method": {"name": "r²SCAN", "program": "dft", "known_error": "On oxides and halides in our tests, it missed measured formation enthalpies by 0.07 eV per atom and volumes by 1% on average. Its competing phases and elements may have used any of our builds. Put on one zero, their energies agreed within 0.13 meV per atom in nine of ten, but about one magnetic run in fifty ended in another state."}, "notes": ["A learned potential took the relaxation's first steps, and DFT finished it. No distortion of lower symmetry was looked for, except any that an order of spins or orbitals brings, so the crystal may be unstable against one.", "The hull is built from a list of measured and predicted phases of these elements, in the same method. Most of those were relaxed by a learned potential and then loosely by DFT, which in a few left the potential's cell as it was.", "The formation energy is relative to bcc K, hcp Be, α-rhombohedral B, O₂ molecules and F₂ molecules.", "The gap in r²SCAN is typically 20 to 30% too narrow, by our tests."], "values": {"formation_energy_eV_per_atom": -3.045, "energy_above_hull_meV_per_atom": 0, "cohesive_energy_eV_per_atom": 5.81, "band_gap_eV": 6.95, "gap_is_direct": true, "least_direct_gap_eV": 6.95, "density_g_per_cm3": 2.44, "volume_Å3_per_atom": 11.64, "magnetic_order": "none", "dimensions_of_bonding": 3, "is_polar": false, "nearest_neighbours_Å": {"B–O": 1.37, "Be–F": 1.52, "K–F": 2.74}, "neighbours": {"K": "6 F at 2.74 Å", "Be": "1 F at 1.52 Å and 3 O at 1.63 Å [BeFO₃ tetrahedron]", "B": "3 O at 1.37 Å", "O": "1 B at 1.37 Å and 2 Be at 1.63 Å", "F": "1 Be at 1.52 Å and 3 K at 2.74 Å"}, "shortest_distances_of_other_pairs_Å": {"Be–Be": 2.8, "K–Be": 3.59}, "lowest_mixture_of_other_formulas": [{"formula": "KBe4(BO3)3", "space_group": "P2/c", "share_of_atoms": 0.378, "formation_energy_eV_per_atom": -2.779}, {"formula": "K2BeF4", "space_group": "Pnma", "share_of_atoms": 0.311, "formation_energy_eV_per_atom": -3.322, "structure_is_from": "the Materials Project"}, {"formula": "Be2(BO3)F", "space_group": "R-3c", "share_of_atoms": 0.311, "formation_energy_eV_per_atom": -3.008, "structure_is_from": "the Materials Project"}], "energy_above_that_mixture_meV_per_atom": -26}, "measured": ["Measured at an unlisted temperature: a = 4.427 Å and c = 18.744 Å (Zeitschrift für Kristallographie 210, 93, 1995; COD 8103477). The relaxed volume is 1.2% smaller. In the measured cell, the relaxed fractional coordinates put every atom within 0.03 Å of its measured place.", "The measured optical gap is 8.43 eV, at an unstated temperature, from the absorption edge, taken here to be of the form with space group R32 (quoted by Halasyamani and Rondinelli, Nature Communications, 2018).", "The measured bulk modulus is 32 GPa, with its pressure derivative fixed at 4, at room temperature, by x-ray diffraction under pressure, on a powder (Yu et al., Scientific Reports, 2017).", "The measured refractive index is 1.404, for light of 400 nm polarised along c (quoted by Kang et al., arXiv:2012.07260, 2020).", "The measured refractive index is 1.492, for light of 400 nm polarised in the basal plane (quoted by Kang et al., arXiv:2012.07260, 2020).", "The measured birefringence is about 0.088 (quoted by Kang and Lin, Light: Science & Applications, 2022).", "Measured: density 2.41 g/cm³ (single crystal).", "Measured: density 2.4 g/cm³ (single crystal).", "Measured: optical gap 8.45 eV (UV absorption edge).", "Measured: optical gap 8.43 eV (UV absorption edge).", "Measured: volume 11.78 Å³/atom (diffraction)."], "structure": {"cell": {"a": 4.425, "c": 18.535}, "sites": [["K", "3a", 0, 0, 0], ["Be", "6c", 0, 0, 0.1976], ["B", "3b", 0, 0, 0.5], ["O", "9e", 0.6906, 0, 0.5], ["F", "6c", 0, 0, 0.2797]], "relaxed_in": "r²SCAN", "before_relaxation": {"source": "a measured one from the Crystallography Open Database", "space_group": "R32", "cell": {"a": 4.427, "c": 18.744}, "sites": [["K", "3a", 0, 0, 0], ["Be", "6c", 0, 0, 0.1974], ["B", "3b", 0, 0, 0.5], ["O", "9e", 0.6906, 0, 0.5], ["F", "6c", 0, 0, 0.2785]]}}, "notes_on_the_results": {"notes": ["Through its 3 O and 1 F, Be shares corners with 3 Be (Be–O–Be 118°) and 3 B. Through its 3 O, B shares corners with 6 Be. That count leaves out K.", "Another structure of this formula, a measured one (COD 1563179) in space group R-3c, is level with the crystal, and has nearly the same volume.", "The relaxed crystal is itself among the listed phases, one from the Materials Project, and the Materials Project or the COD lists a sample in its space group.", "No moments survive from a start with parallel spins.", "The band gap is direct, at Γ. The valence bands are as high at a point near k = (0, 0, 0.6), to within 0.01 eV. Here k is in the reciprocal axes of the conventional cell."]}, "run_times": {"relaxation_and_ground_state": ["r²SCAN single point, 2 runs (9 atoms): 8 s (108 k-points, spin-polarised) and 10 s (392 k-points) on 4 vCPUs (AMD EPYC).", "r²SCAN relaxation (9 atoms, 108 k-points, 6 steps): 8 s on 4 vCPUs (Intel Xeon).", "r²SCAN single point with band energies, 2 runs (9 atoms, 108 k-points): 7 s (bands at 10 k-points) and 10 s (bands at 68 k-points) on 4 vCPUs (AMD EPYC).", "Together these used 2.9 vCPU-minutes."]}}